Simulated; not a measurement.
{"formula": "Ba3YRu2O9", "space_group": "P6_3/mmc", "property": "surface energy and band edges", "of": {"face": "(1 0 -1 1)", "terminations": ["Y, with Ba2O6 at 1.25 Å beneath it as cut", "BaO, with BaO at 0.62 Å beneath it as cut"]}, "method": {"name": "r²SCAN on a slab", "program": "dft"}, "notes": ["The cut isn't flat, but goes round some atoms.", "The cut breaks 24.3 Ba–O (2.85 to 3.15 Å), 4.4 Y–O (2.21 Å) and 1.1 Ru–O (1.93 Å) bonds per nm², for the two new faces together.", "The slab's two sides differ, so its energy and stress are their means, and any pair of numbers is in the order of the terminations.", "The slab is bare and stoichiometric. A learned potential (PET-OMat) chose its cut.", "The remaining notes are on the crystal's structure and ground state.", "r²SCAN can choose the wrong magnetic order, or give one to a crystal that really has none."], "caution": "Some of these results are doubtful; see the notes after them.", "values": {"mean_surface_energy_J_per_m2": null, "ionisation_energy_eV": null, "electron_affinity_eV": null}, "structure": {"cell": {"a": 5.911, "c": 14.463}, "sites": [["Ba", "2b", 0, 0, 0.25], ["Ba", "4f", "1/3", "2/3", 0.0982], ["Y", "2a", 0, 0, 0], ["Ru", "4f", "1/3", "2/3", 0.6617], ["O", "6h", 0.5111, 0.0222, 0.25], ["O", "12k", 0.1757, 0.3514, 0.5886]], "relaxed_in": "r²SCAN", "starting_structure": "a calculated one from the Materials Project", "slab": {"atoms": 150, "thickness_A": 24.1, "surface_cell": {"a": 5.91, "b": 15.62, "gamma": 79.1}}}, "ground_state": {"method": "r²SCAN", "program": "dft", "energy_above_hull_meV_per_atom": 0, "magnetic_order": "antiferromagnetic"}, "notes_on_the_results": {"notes": ["As cut, the slab has an electric field inside, from a polar cut or from charge that passes between its sides, and it wasn't relaxed. Another termination of this face needn't have one. Such a field tilts a slab's levels, and makes its energy depend on its thickness. So its figures are unreliable, and none is given as a value.", "The remaining notes are on the crystal's structure and ground state.", "Without a U, the gap in r²SCAN of a compound with moments on an open d shell can be several times too narrow.", "The ground state leaves out spin–orbit coupling, which is strong on Ru, and can change or remove the moments, and with them the order and any gap."], "on_the_method": {"known_error": "None applies, since it gives no value."}}, "run_times": {"this_property": ["The learned potential PET-OMat, first guess at the structure, which DFT may not use (30 atoms): 9 s on 4 vCPUs (AMD EPYC).", "The learned potential PET-OMat, screening and relaxations of candidate slabs, 5 runs: from 88 s (at most 96 atoms, 1 face) to 13 min (at most 200 atoms, 8 faces) on 16 vCPUs, summing to 21 min.", "r²SCAN single point, 22 runs (spin-polarised): from 16 s (30 atoms, 75 k-points) to 14 min (90 atoms, 40 k-points, cell with vacuum) on 16 vCPUs (AMD EPYC), summing to 97 min.", "r²SCAN single point, 6 runs (150 atoms, 40 k-points, spin-polarised, cell with vacuum): 13 to 31 min each on 32 vCPUs, summing to 2.2 h.", "r²SCAN single point, 2 runs (30 atoms, spin-polarised): 16 s (560 k-points) and 18 s (640 k-points) on one H100 GPU.", "r²SCAN single point, 2 runs (30 atoms, spin-polarised): 3.8 min (90 k-points) and 6.2 min (70 k-points) on 4 vCPUs (Intel Xeon).", "r²SCAN single point, 2 runs (60 atoms, spin-polarised): 50 s (45 k-points) and 74 s (10 k-points, cell with vacuum) on 16 vCPUs (AMD EPYC).", "r²SCAN relaxation in a fixed cell, 10 runs (spin-polarised, cell with vacuum): from 1.7 min (60 atoms, 8 k-points, 6 steps) to 11 min (150 atoms, 8 k-points, 6 steps) on 16 vCPUs (AMD EPYC), summing to 57 min.", "r²SCAN relaxation in a fixed cell, 2 runs (150 atoms, 21 k-points, spin-polarised, cell with vacuum): 13 min (7 steps) and 19 min (9 steps) on 32 vCPUs (AMD EPYC).", "r²SCAN single point with band energies, 4 runs (spin-polarised): from 15 s (30 atoms, 50 k-points, bands at 1 k-point) to 8.1 min (120 atoms, 15 k-points, bands at 18 k-points, cell with vacuum) on 16 vCPUs (AMD EPYC), summing to 21 min.", "r²SCAN single point with band energies (30 atoms, 32 k-points, bands at 1 k-point, spin-polarised): 29 s on 4 vCPUs (AMD EPYC).", "HSE06 single point with band energies (30 atoms, 32 k-points, bands at 2 k-points, spin-polarised): 3.0 min on 16 vCPUs (AMD EPYC).", "HSE06 single point, 3 runs (60 atoms, spin-polarised, cell with vacuum): from 6.5 min (6 k-points) to 11 min (8 k-points) on 16 vCPUs (AMD EPYC), summing to 25 min.", "HSE06 single point, 2 runs (90 atoms, 8 k-points, spin-polarised, cell with vacuum): 30 to 33 min each on 32 vCPUs (Intel Xeon).", "r²SCAN relaxation in a fixed cell (60 atoms, 8 k-points, spin-polarised, cell with vacuum, 9 steps): 2.0 min on 16 vCPUs (AMD EPYC 9R45).", "Together these used 184 vCPU-hours and 34 s of an H100.", "These runs were for 9 cuts of its faces together."]}}